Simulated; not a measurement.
{"formula": "GaTaO4", "space_group": "Cmmm", "property": "refractive index and optical absorption", "method": {"name": "r²SCAN by independent particles, moved to HSE06's gap, without excitons, local fields, phonons or spin–orbit coupling", "program": "dft", "known_error": "In our tests on 54 crystals with direct gaps over 1.2 eV, it missed the refractive index measured below the gap by 3% on average, while Abbe numbers were about a quarter too high, and absorption near the edge was often only half the measured."}, "notes": ["The onsets share the error of HSE06's gap. In our tests on 25 oxides of early transition metals to which it gave 2 to 4 eV, HSE06 missed the measured gap, mostly an edge of absorption, by 0.4 eV on average, and was usually too wide.", "The remaining notes are on the crystal's structure and ground state.", "The gap in r²SCAN is typically 20 to 30% too narrow, by our tests."], "caution": "The crystal's structure or ground state is in some doubt; see the notes after the results.", "structure": {"cell": {"a": 6.472, "b": 6.667, "c": 3.025}, "sites": [["Ga", "2a", 0, 0, 0], ["Ta", "2c", 0.5, 0, 0.5], ["O", "4h", 0.1956, 0, 0.5], ["O", "4i", 0, 0.3061, 0]], "relaxed_in": "r²SCAN", "starting_structure": "a calculated one from the Alexandria database"}, "values": {"refractive_index_at_long_wavelengths": 2.09, "electronic_permittivity": 4.39, "refractive_index_at_589_nm": 2.14, "refractive_index_at_589_nm_by_polarisation": {"along a": 2.18, "along b": 2.03, "along c": 2.21}, "birefringence_at_long_wavelengths": 0.174, "birefringence_at_589_nm": 0.183, "abbe_number": 33, "onset_of_direct_absorption_at_1_per_μm_eV": 4.27, "onset_above_band_gap_eV": 0.64, "onset_of_direct_absorption_at_10_per_μm_eV": 5.71, "direct_absorption_at_589_nm_per_μm": 0, "efficiency_of_an_ideal_solar_cell_0.5_μm_thick_by_direct_absorption_percent": 0.0}, "ground_state": {"method": "r²SCAN", "program": "dft", "energy_above_hull_meV_per_atom": 30, "magnetic_order": "none"}, "notes_on_the_results": {"notes": ["Every transition is moved up by 1.09 eV, which makes the least direct gap 3.63 eV, as in HSE06. That is also its band gap.", "The transition across r²SCAN's least direct gap, at Γ, is forbidden or nearly so: its Kane energy 2|p|²/m is under 0.01 eV. The first transition at that point whose mean Kane energy is 1 eV or more lies 0.61 eV higher.", "Direct absorption that is under 1 per μm, but can still matter in a thick piece, begins at the least direct gap of 3.63 eV.", "Some polarisation reaches 1 per μm at 4.22 eV, and at 4.84 eV all of them do, a spread of 0.61 eV. By axis, it is first reached at 4.26 eV along a, 4.22 eV along b and 4.84 eV along c.", "Up to 11 eV, the mean ε₂, smoothed, has a peak of 9.2 at 6.6 eV.", "The remaining notes are on the crystal's structure and ground state.", "The crystal lies 30 meV per atom above another structure of this formula, one built by analogy with a form of InTaO₄, in space group P2/c."]}, "run_times": {"this_property": ["HSE06 single point (6 atoms, 128 k-points): 8 s on 16 vCPUs (AMD EPYC).", "r²SCAN single point with independent-particle optics, 2 runs (6 atoms, 252 k-points): 5 s (1 k-point for the optics, 15 empty bands) and 78 s (22 empty bands) on 4 vCPUs (AMD EPYC).", "Together these used 7.7 vCPU-minutes."]}}